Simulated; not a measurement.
{"formula": "Cs(NH3)NH2", "space_group": "Pnma", "property": "point defect", "of": {"defect": "N vacancy", "site": ["N", "4c", 0.4945, 0.25, 0.7398]}, "method": {"name": "HSE06 supercell at one k-point, with the atoms held where r²SCAN left them after a search in PBEsol, and corrected for its size", "program": "VASP 6.6.1, with our DFT code for the band gap and the permittivities, and pydefect 0.10.1 for the correction", "known_error": "Seven anion vacancies' levels were 0.5 eV from measured ones on average."}, "notes": ["VASP then ran HSE06 on one of the defect's structures and on the perfect cell, with the atoms held. Those are the states that were stable in r²SCAN or might become so, and the hybrid hasn't tested any other charge. The valence-band top is the perfect cell's highest level, moved by r²SCAN's step from its k-point to the true top, and the gap of 3.9 eV is HSE06's by our DFT code.", "The remaining notes are on the crystal's structure and ground state.", "The gap in r²SCAN is typically 20 to 30% too narrow, by our tests."], "caution": "Some of these results are doubtful; see the notes after them.", "structure": {"cell": {"a": 7.167, "b": 5.336, "c": 9.915}, "sites": [["Cs", "4c", 0.2205, 0.25, 0.071], ["N", "4c", 0.1426, 0.25, 0.376], ["N", "4c", 0.4945, 0.25, 0.7398], ["H", "4c", 0.1252, 0.25, 0.4784], ["H", "4c", 0.1362, 0.25, 0.756], ["H", "4c", 0.2849, 0.25, 0.3667], ["H", "8d", 0.0488, 0.5933, 0.2928]], "relaxed_in": "r²SCAN", "starting_structure": "a calculated one from the Materials Project"}, "values": {"host_band_gap_eV": 3.93, "stable_charges": [1, 0], "further_charges_may_be_stable": true, "transition_levels": [{"charges": "+1/0", "above_valence_band_eV": 3.81, "below_conduction_band_eV": 0.12, "kind": "shallow donor"}]}, "ground_state": {"method": "r²SCAN", "program": "our DFT code", "energy_above_hull_meV_per_atom": 0, "magnetic_order": "none"}, "notes_on_the_results": {"notes": ["Charges from +3 to +1 were calculated, in a supercell of 128 atoms whose images lie 12.2 Å apart. There, at one mean-value k-point, away from Γ, VASP relaxed seven defect structures with PBEsol, and then, with r²SCAN, the best at each charge that the defect held. A relaxation stops, often at its first step in the second functional, once it is predicted to gain under 4 meV more in the first or 8 meV in the second, and that gain is counted. One that runs out of steps may have up to 50 meV left. The size correction (after Kumagai and Oba) uses a static permittivity of 5.5 to 9.7 by axis. Of two sites it is on the one that is lowest at a charge of +3, by 0.40 eV in PBEsol. Its other charges were started only there, and on another site its levels may differ.", "As the Fermi level rises through the gap, the defect's charge seems to go from +1 to 0. (+1/0) is shallow: no supercell had that charge, and a hydrogen-like model with a calculated band mass of 0.42 free-electron masses binds it by roughly 0.12 eV. No negative state was found to be stable in the gap.", "Counting from the valence-band top, the study from r²SCAN's energies, in the same gap, has (+1/0) shallow, about 0.12 eV from the conduction-band bottom by a hydrogen-like model.", "At a charge of +1, one H atom nearby moves 1.5 Å, into the empty site, and then has 3 H at 1.71 to 1.95 Å, while 2 other H atoms move 0.9 Å away from the site.", "No run was made at a charge of 0, so a deeper state there isn't ruled out. No run was made at a negative charge, since the search stops where PBEsol shows no level of the defect's own for more electrons, so such a state isn't ruled out.", "At a charge of +1 it has in effect become H on N's site beside a vacancy of H. No barrier to that change was calculated, so a plain vacancy may persist, with other levels. Only the nearest neighbours are listed, so longer bonds may be left out.", "The study in r²SCAN has these doubts, which the hybrid hasn't tested. A separate search, for the crystal's doping limits, found this defect lower, with a formation energy at the valence-band top of 4.45 eV at a charge of −1, though perhaps on another site. So a stable charge or a level may be missing or wrong here.", "A shallow level's depth isn't the hybrid's own, since the model takes its mass and permittivity from the study in r²SCAN. HSE06 often makes so wide a gap too narrow, by a few tenths of an eV or, in the widest, by over 2 eV, so levels may lie further from one edge or both than is given, and one just inside the true gap may be missed.", "The remaining notes are on the crystal's structure and ground state.", "Learned potentials relaxed some other structures of this formula and put them higher, and DFT didn't calculate them, so one may still be lower."]}, "run_times": {"this_property": ["Our DFT code, r²SCAN single point (32 atoms, 36 k-points): 10 s on 4 vCPUs (Intel Xeon).", "Our DFT code, HSE06 single point with band energies (32 atoms, 18 k-points, bands at 2 k-points): 38 s on 16 vCPUs (AMD EPYC).", "Our DFT code, r²SCAN single point with band energies (32 atoms, 64 k-points, bands at 4 k-points): 4 s on 16 vCPUs (AMD EPYC).", "Our DFT code, r²SCAN DFPT Γ-point phonons, permittivity and Born charges with their ground state (32 atoms, 36 k-points, further k-points of its own for the field's response): 45 s on 16 vCPUs (AMD EPYC).", "pydefect, finite-size charge corrections, 9 runs: 2 to 4 s each on 4 vCPUs, summing to 29 s.", "Its runs, timed or not, include those on the perfect crystal, and the semilocal search for the defect's structures."]}}